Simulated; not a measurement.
{"formula": "HfTiBi", "space_group": "Pnma", "property": "magnetic ground state among collinear orders", "method": {"name": "r²SCAN", "program": "dft", "known_error": "On metals with no moment on V to Ni or in an f shell in our tests, it told rightly whether a magnet has a net moment or is an antiferromagnet in 4 of 7, gave moments to 7 of 18 that have no magnetic order, and made weak magnets' moments several times too large. Its competing phases and elements may have used any of our builds. Put on one zero, their energies agreed within 0.13 meV per atom in nine of ten, but about one magnetic run in fifty ended in another state."}, "notes": ["The moments are spins alone, and a site's is that within a sphere whose radius is about 0.4 of its atom's shortest bond.", "The values with spin–orbit coupling rest on a further run, with no atom moved and the spins started along c. All the others leave it out."], "caution": "Some of these results are doubtful; see the notes after them.", "values": {"magnetic_order": "antiferromagnetic", "kind_of_order_is_decided_in_this_method": true, "net_moment_μB_per_formula_unit": 0.0, "site_moments_μB": {"Hf": [0.07, -0.07, 0.04, -0.04], "Ti": [0.6, -0.6]}, "with_spin_orbit": {"sizes_of_spin_moments_μB": {"Ti": 0.59}}, "without_it_on_the_same_k_points": {"sizes_of_spin_moments_μB": {"Ti": 0.58}}, "list_of_orders": [{"order": "the ground state's order (spins opposed in all of the Ti–Ti pairs at 2.87 Å, half at 5.12 Å and half at 6.63 Å)", "energy_meV_per_magnetic_atom": -12.4}, {"order": "spins opposed in half of the Ti–Ti pairs at 2.87 Å, all at 5.12 Å and all at 6.63 Å", "energy_meV_per_magnetic_atom": -10.6}, {"order": "spins opposed in half of the Ti–Ti pairs at 2.87 Å (0.8 μB on only half of the Ti)", "energy_meV_per_magnetic_atom": -9.6}, {"order": "spins opposed in all of the Ti–Ti pairs at 2.87 Å, all at 5.12 Å and all at 6.63 Å (0.5 μB on Ti)", "energy_meV_per_magnetic_atom": -7.6}, {"order": "no moments", "energy_meV_per_magnetic_atom": 0}]}, "structure": {"cell": {"a": 7.265, "b": 3.87, "c": 9.176}, "sites": [["Hf", "4c", 0.0552, 0.25, 0.1429], ["Ti", "4c", 0.1328, 0.25, 0.5527], ["Bi", "4c", 0.2577, 0.25, 0.8456]], "relaxed_in": "r²SCAN", "starting_structure": "a calculated one from the Alexandria database"}, "ground_state": {"method": "r²SCAN", "program": "dft", "energy_above_hull_meV_per_atom": 28}, "notes_on_the_results": {"notes": ["By their coarse meshes of k-points, the list's energies can be several meV off.", "Spins are opposed in all of the Ti–Ti pairs at 2.90 Å and in none at 3.87 Å. Only some starts reach its moments, and DFT often gives such a metal moments that the real one lacks, so this one's may not be real.", "This is the lowest state found from 15 collinear starts. The list's distances and energies, per Ti, are from rougher runs with fewer k-points, on the structure relaxed from parallel spins. With the two compared states relaxed and with the full k-points, this state lies 15.5 meV per Ti below the state without moments. The list leaves out further states, from −6.6 up."]}}